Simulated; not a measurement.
{"formula": "CdSnAs2", "space_group": "I-42d", "property": "sound speeds, the Debye temperature, and rough estimates of the thermal conductivity", "method": {"name": "Christoffel's equation for sound, starting from the crystal as relaxed in BEEF-vdW", "program": "VASP 6.6.1", "run_in": "BEEF-vdW", "by_quantity": ["Debye temperature, longitudinal speed of sound, transverse speed of sound: BEEF-vdW, from the elastic constants"], "in_general": "The elastic constants, from strained cells in the ground state's own method, give the speeds and the Debye temperature. Cahill's model gives the conductivity of a glass, and Slack's formula a rough one for the crystal, with no scattering calculated and the anharmonicity guessed from Poisson's ratio. In our test on 51 measured crystals, with r²SCAN's elastic constants, Slack's was typically off by a factor of 2.6, either way. The ground state's own program gives the stresses. Our own scripts fit the elastic constants to them, and apply the published formulas."}, "structure": {"cell": {"a": 6.269, "c": 12.268}, "sites": [["Cd", "4a", 0, 0, 0], ["Sn", "4b", 0, 0, 0.5], ["As", "8d", 0.2545, 0.25, 0.125]], "relaxed_in": "BEEF-vdW", "starting_structure": "a calculated one from the Materials Project"}, "values": {"longitudinal_sound_speed_of_a_polycrystal_in_km/s": 3.72, "shear_sound_speed_of_a_polycrystal_in_km/s": 2.04, "Debye_mean_of_the_sound_speeds_in_km/s": 2.25, "highest_sound_speed_in_any_direction_in_km/s": 3.97, "lowest_sound_speed_in_any_direction_in_km/s": 1.62, "acoustic_impedance_of_a_polycrystal_in_MRayl": 19.5, "Debye_temperature_from_the_elastic_constants_in_K": 215, "least_lattice_thermal_conductivity_at_300_K_by_Cahill's_model_in_W/(m_K)": 0.43, "lattice_thermal_conductivity_at_300_K_by_Slack's_formula_in_W/(m_K)": 2.7}, "notes_on_the_results": {"notes": ["Sound, from the elastic constants by VASP's BEEF-vdW: in a polycrystal 3.72 km/s lengthwise and 2.04 in shear, from a bulk modulus of 43.7 GPa, a shear modulus of 21.8 GPa and a density of 5.25 g/cm³. Its acoustic impedance is 19.5 MRayl.", "The three waves' speeds in km/s are 3.46, 2.37 and 2.33 along a; 3.42, 2.37 and 2.37 along c. Over all directions they range from 1.62 to 3.97.", "Debye temperature: 215 K, from a mean speed of 2.25 km/s, which is over the single crystal's directions and weights the slowest waves most.", "Cahill's model gives 0.43 W/(m K) at 300 K for the conductivity that its lattice would have as a glass, which is roughly the least that it could have.", "Slack's formula gives 2.7 W/(m K) at 300 K, for 8 atoms in the primitive cell and a Grüneisen parameter of 1.69, which is only guessed from Poisson's ratio, 0.29. No scattering of phonons was calculated."]}, "run_times": {"this_calculation": ["The learned potential PET-OMat, finite-difference Hessian to precondition DFT's relaxation, 4 runs (8 atoms): 10 to 11 s each on 4 vCPUs (AMD EPYC), summing to 43 s.", "VASP, BEEF-vdW relaxation in a fixed cell for the elastic constants, 4 runs (8 atoms, 11×11×11 k-mesh, 3 steps): 17 to 30 min each on 16 vCPUs, summing to 93 min.", "Together these used 25 vCPU-hours."]}}